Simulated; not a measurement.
{"material": "amorphous Al₃₆B₂₅Si₂₂Ge₁₇ oxide", "family": "silicate glasses and oxynitrides", "design": {"base": "Al", "second": "B", "second_percent": 25, "third": "Si", "third_percent": 22, "fourth": "Ge", "fourth_percent": 17, "nitrogen": 0}, "nominal_atomic_percent": {"Al": 13.36, "B": 9.28, "Ge": 6.31, "O": 62.89, "Si": 8.16}, "method": "One cell of this glass, which learned potentials quenched from the melt and DFT then relaxed. One cell's values scatter about the glass's. Springs kept the hot anions from pairing. So fast a quench leaves more disorder than a real glass has, and the composition may really crystallise or unmix. VASP then calculated the cells in r²SCAN+rVV10 at one k-point, without spin. A cell counts as relaxed if no force is over 0.15 eV/Å. A learned potential proposes how the ions follow a strain or a field, and directions in which it slides are pinned. That can leave one cell's modulus a fifth too high. The moduli are Voigt's averages, an upper bound. Neighbours are counted within 1.32 times the cation's usual distance to its three nearest anions, and their means are over the cations. The mean bond length averages each kind of bond's median. The formation energy is from the elements' crystals and molecules, whose runs had their own cutoff and k-meshes, with no correction. The electrons' responses are plain r²SCAN's. The spectrum is of independent electrons on a finer mesh, with the empty bands raised by HSE06's shift. Tauc's line is fitted where α is 30,000 to 200,000 per cm, and no gap is given where it ends well below the cells' lowest transitions. The index is at 633 nm, from ε∞ in a finite field, with that spectrum's dispersion.", "check_against_measurements": {"summary": "Against measurements on dense films and bulk glasses of oxides and oxynitrides, this method's mean error, and its root-mean-square error in a change, were: density 1% low and 5% (45 cases); Young's modulus 18% low and 21% (29 cases); index 1% high and 3% (34 cases); dielectric constant κ 3% low and 37% (76 cases); Tauc gap 13% low and 23% (31 cases, and 1 with no value). Over amorphous materials of all sorts, they were 1% high and 2% for 50 bond lengths, and 1% high and 13% for 53 coordination numbers. No formation energy or thermal conductivity was compared.", "properties": {"density": {"bar": "met", "least_change_taken_as_resolved": "12%"}, "Young's modulus": {"bar": "missed, with an error in a change of 21% (23% among films), against a bar of 11% and 64% for predicting no change", "least_change_taken_as_resolved": "26%"}, "refractive index": {"bar": "missed, with an error in a change of 4.1% among films, against a bar of 3.5% and 19% for predicting no change", "least_change_taken_as_resolved": "7%"}, "dielectric constant κ": {"bar": "missed, with an error in a change of 37% (45% among films), against a bar of 15% and 90% for predicting no change", "least_change_taken_as_resolved": "57%"}, "Tauc gap": {"bar": "missed, with an error in a change of 23%, against a bar of 9% and 39% for predicting no change", "least_change_taken_as_resolved": "26%"}, "mean bond length": {"bar": "missed, with an error in a change of 2.7% among films, against a bar of 2% and 22% for predicting no change", "least_change_taken_as_resolved": "4%"}, "mean coordination number": {"bar": "missed, with an error in a change of 13% (15% among films), against a bar of 10% and 69% for predicting no change", "least_change_taken_as_resolved": "17%"}}}, "atoms_in_the_cell": {"Al": 13, "B": 9, "Ge": 6, "O": 61, "Si": 8}, "density_g_per_cm3": 2.665, "youngs_modulus_gpa": 57.065, "mean_coordination": 3.917, "mean_bond_length_angstrom": 1.662, "formation_energy_ev_per_atom": -2.682, "static_dielectric_constant": 5.198, "refractive_index": 1.548, "tauc_gap_ev": 5.696, "bulk_modulus_gpa": 42.834, "shear_modulus_gpa": 22.327, "electronic_dielectric_constant": 2.366, "hse06_gap_between_levels_at_gamma_ev": 5.522, "failures": [], "structure_from_the_learned_potential": {"cubic_cell_side_angstrom": 10.918, "positions_angstrom": {"Al": [[3.204, 6.701, 8.914], [2.076, 9.444, 5.02], [9.575, 0.065, 10.553], [4.046, 4.023, 7.161], [6.07, 5.524, 7.885], [9.023, 10.691, 2.725], [6.105, 10.877, 1.812], [10.379, 8.001, 4.679], [7.081, 3.595, 5.66], [10.709, 2.676, 4.143], [1.018, 3.487, 1.733], [1.129, 10.286, 9.809], [8.238, 7.139, 9.802]], "B": [[4.606, 4.838, 2.669], [7.321, 1.868, 3.389], [6.992, 10.811, 9.885], [4.948, 2.662, 9.373], [2.173, 0.968, 1.251], [1.407, 7.785, 2.725], [6.805, 5.657, 2.148], [6.07, 10.236, 7.599], [10.695, 10.78, 4.407]], "Ge": [[3.018, 1.413, 9.51], [7.7, 8.099, 7.004], [7.225, 4.227, 10.411], [9.147, 2.609, 1.295], [1.047, 7.974, 7.505], [3.521, 0.435, 3.437]], "O": [[4.814, 10.169, 7.028], [7.425, 5.55, 9.233], [2.203, 2.292, 1.257], [4.135, 5.36, 1.504], [3.828, 8.352, 8.779], [4.759, 0.852, 2.331], [2.541, 7.294, 2.222], [7.213, 5.094, 0.961], [3.835, 4.163, 3.545], [1.462, 5.079, 1.404], [4.302, 5.437, 8.282], [2.675, 10.83, 8.57], [8.778, 9.052, 1.663], [10.801, 2.964, 0.184], [3.382, 1.741, 4.582], [1.416, 3.216, 3.698], [7.748, 2.72, 2.405], [4.183, 2.548, 8.221], [10.85, 0.828, 9.552], [10.261, 3.307, 2.502], [6.053, 10.768, 8.864], [10.324, 3.297, 8.441], [1.832, 6.501, 7.813], [9.91, 9.67, 3.99], [3.562, 9.882, 4.302], [9.428, 0.81, 1.238], [7.151, 9.764, 6.913], [8.528, 7.534, 5.526], [6.858, 2.244, 4.57], [7.33, 6.884, 2.43], [0.865, 8.859, 8.949], [10.864, 8.384, 6.297], [10.182, 6.31, 4.274], [9.637, 7.166, 10.864], [1.785, 2.609, 9.241], [5.921, 3.583, 9.452], [7.059, 7.89, 10.848], [6.332, 7.055, 7.171], [2.851, 3.869, 5.954], [6.156, 9.185, 2.104], [10.109, 0.983, 3.828], [9.632, 5.315, 6.755], [10.414, 3.007, 5.768], [7.418, 0.46, 3.037], [5.729, 4.268, 6.613], [8.739, 7.893, 8.353], [2.788, 6.535, 10.556], [2.464, 9.014, 6.695], [4.475, 1.873, 10.376], [0.91, 10.76, 5.067], [6.633, 0.247, 0.211], [1.258, 8.185, 4.049], [2.233, 0.328, 10.888], [5.921, 5.032, 2.966], [0.255, 7.918, 1.989], [8.285, 10.563, 9.574], [8.105, 3.178, 7.027], [7.907, 4.904, 4.842], [2.091, 0.174, 2.349], [8.335, 2.931, 10.657], [10.731, 9.708, 0.136]], "Si": [[9.627, 3.677, 7.003], [0.202, 2.497, 9.565], [10.146, 8.34, 0.859], [3.553, 9.569, 7.812], [2.693, 6.047, 1.132], [9.033, 5.907, 5.331], [2.872, 3.268, 4.469], [7.217, 8.203, 1.484]]}}, "structure_relaxed_by_dft": {"cubic_cell_side_angstrom": 10.91, "positions_angstrom": {"Al": [[3.201, 6.7, 8.903], [2.089, 9.426, 5.01], [9.561, 0.073, 10.547], [4.037, 4.023, 7.155], [6.066, 5.501, 7.896], [9.013, 10.682, 2.722], [6.095, 10.867, 1.81], [10.367, 7.998, 4.661], [7.074, 3.576, 5.672], [10.706, 2.673, 4.147], [1.009, 3.498, 1.747], [1.122, 10.297, 9.797], [8.241, 7.13, 9.788]], "B": [[4.625, 4.818, 2.661], [7.304, 1.86, 3.395], [6.976, 10.818, 9.874], [4.946, 2.679, 9.379], [2.16, 0.961, 1.255], [1.412, 7.784, 2.716], [6.842, 5.632, 2.137], [6.054, 10.23, 7.586], [10.696, 10.771, 4.401]], "Ge": [[3.022, 1.421, 9.507], [7.69, 8.085, 6.998], [7.246, 4.208, 10.396], [9.141, 2.613, 1.302], [1.016, 7.97, 7.504], [3.522, 0.432, 3.439]], "O": [[4.797, 10.165, 7.007], [7.437, 5.542, 9.223], [2.17, 2.287, 1.264], [4.151, 5.365, 1.503], [3.822, 8.349, 8.76], [4.753, 0.861, 2.329], [2.554, 7.305, 2.212], [7.301, 5.073, 0.963], [3.85, 4.137, 3.531], [1.478, 5.085, 1.42], [4.291, 5.431, 8.273], [2.667, 10.827, 8.56], [8.767, 9.046, 1.651], [10.779, 2.998, 0.199], [3.364, 1.733, 4.592], [1.415, 3.225, 3.698], [7.738, 2.709, 2.409], [4.167, 2.551, 8.227], [10.84, 0.852, 9.566], [10.25, 3.31, 2.519], [6.03, 10.773, 8.851], [10.321, 3.326, 8.448], [1.812, 6.499, 7.822], [9.899, 9.661, 3.982], [3.579, 9.866, 4.3], [9.423, 0.805, 1.245], [7.139, 9.751, 6.905], [8.506, 7.519, 5.51], [6.842, 2.232, 4.581], [7.336, 6.876, 2.422], [0.824, 8.881, 8.931], [10.834, 8.369, 6.283], [10.166, 6.309, 4.248], [9.64, 7.157, 10.849], [1.787, 2.625, 9.254], [5.917, 3.608, 9.438], [7.056, 7.872, 10.831], [6.328, 7.036, 7.19], [2.846, 3.883, 5.947], [6.141, 9.174, 2.091], [10.108, 0.985, 3.825], [9.632, 5.318, 6.739], [10.408, 2.999, 5.774], [7.404, 0.448, 3.036], [5.724, 4.252, 6.619], [8.748, 7.887, 8.339], [2.796, 6.535, 10.546], [2.441, 9.007, 6.689], [4.474, 1.898, 10.392], [0.924, 10.741, 5.054], [6.614, 0.259, 0.211], [1.259, 8.177, 4.043], [2.237, 0.327, 10.879], [5.948, 4.995, 2.939], [0.258, 7.915, 1.983], [8.272, 10.56, 9.565], [8.101, 3.179, 7.045], [7.905, 4.876, 4.841], [2.089, 0.161, 2.354], [8.311, 2.872, 10.644], [10.724, 9.711, 0.137]], "Si": [[9.625, 3.682, 7.006], [0.202, 2.521, 9.574], [10.141, 8.338, 0.853], [3.536, 9.568, 7.796], [2.71, 6.05, 1.132], [9.022, 5.898, 5.313], [2.873, 3.27, 4.465], [7.211, 8.195, 1.477]]}}, "run_times": ["melt and quench on the learned potential PET-MAD-S 1.6 (with VASP's single points, to correct its pressure), 6 runs (97 to 100 atoms): 8,105 to 9,355 s each on 4 vCPUs (AMD EPYC).", "r²SCAN+rVV10 relaxation in VASP, 6 runs (97 to 100 atoms): 377 to 807 s each on 16 vCPUs (AMD EPYC, Intel Xeon).", "r²SCAN response to a field in VASP, 4 runs (97 to 100 atoms): 1,499 to 1,946 s each on 16 vCPUs (AMD EPYC).", "r²SCAN response to a field in VASP (again, by damped steps, as the Born charges had missed their sum rule), 4 runs (97 to 100 atoms): 966 to 3,239 s each on 16 vCPUs (AMD EPYC, Intel Xeon).", "r²SCAN+rVV10 force constants in VASP, 4 runs (97 to 100 atoms): 1,049 to 1,340 s each on 16 vCPUs (AMD EPYC, Intel Xeon).", "r²SCAN+rVV10 elastic constants in VASP, 6 runs (97 to 100 atoms): 1,376 to 2,372 s each on 16 vCPUs (AMD EPYC, Intel Xeon).", "HSE06 levels in VASP, 4 runs (97 to 100 atoms): 118 to 175 s each on 16 vCPUs (AMD EPYC, Intel Xeon).", "r²SCAN optical spectrum in VASP, 4 runs (97 to 100 atoms): 429 to 860 s each on 16 vCPUs (AMD EPYC, Intel Xeon)."]}